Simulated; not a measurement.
{"material": "amorphous HfAl₂O₅", "defect": "Co in place of Hf", "method": "These results are calculated by density functional theory, in the hybrid HSE06 unless a key names another functional. The film is modelled by 6 periodic cells, with no surface, which were chosen from 8 for a low energy and a wide gap. First the learned potential PET-MAD-S 1.6 quenched them from the melt at about 70 K/ps, with springs to keep hot anions from pairing. r²SCAN then aged each by keeping whichever of over 100 local disturbances lowered it, and r²SCAN+rVV10 relaxed it to zero stress. Plain r²SCAN then relaxed its atoms once more. Each site is a random Hf atom of a cell. The film only relaxes about the defect, and isn't melted or annealed with it, so an impurity that was there during growth may be bonded otherwise. Our plane-wave PAW DFT code relaxed each charge at fixed volume and spin, first in r²SCAN (500 eV) from distorted starts and from the neighbouring charges' structures, and then in HSE06 (450 eV) from the best of those, at the k-point (¼, ¼, ¼), with Γ too for the band edges. Spin–orbit coupling and zero-point motion are left out. Charged cells have Kumagai and Oba's correction, and vertical levels that of Gake et al., both in our own code, with the film's dielectric constants from perturbation theory in r²SCAN, at Γ in one to three of its cells.", "known_error": "In our tests, mostly on vacancies, H and main-group guests in oxides and nitrides, a site's thermodynamic level in HSE06 moved by 0.05 eV in VASP at the same structures (root mean square), by 0.2 in a cell four times as large, and by 0.2 with 60% more starts, which moved a mean of six sites by 0.1. Most hardly moved, and a few by 1 eV or more. Those starts moved HSE06's vertical levels by 0.4 eV, and formation energies in both HSE06 and r²SCAN by 0.2, apart from two sites in Si₃N₄. Where we compared them, HSE06's gaps of such cells lay from about 1.5 eV under measured ones (SiO₂ and AlN) to about 1 over (Nb₂O₅), so whether a level near an edge is in a real film's gap isn't settled.", "check_against_measurements": "In HSE06, eleven vertical levels in amorphous oxides were 0.9 eV from measured absorption, photoemission and detrapping energies (root mean square), which misses our bar of 0.6, though an absorption also has the attraction that these leave out. The error in a change was 1.2 eV, against 2.1 for predicting none. HSE06's thermodynamic levels in two silicate glasses failed against redox potentials in melts: under 80% of pairs were in order, and changes were worse than predicting none. A melt compensates each charge and these cells don't, and the errors follow the defect's charge, by about 1 eV for each unit.", "definitions": "A level is the Fermi level at which two relaxed charges are equal in energy, whatever barrier lies between them. A vertical level keeps the atoms of its first charge, and has no attraction between electron and hole. Each method's edges are its own highest filled and lowest empty levels of the same cell with nothing added. They can be tail states, and they and the film's own traps can lie on the miscoordinated atoms that a fast quench leaves. U is the level at which a charge gains an electron less that at which it loses one. It is given only at sites where every carrier is on or beside the defect, and the spin on the Co changes in both steps with no bond between anions made or broken, so its mean needn't be the difference of the mean levels. A carrier counts as spread if under about half of it lies in a sphere of 15 atoms' volume. So small a cell can't hold a shallow, hydrogen-like state. A state with no unpaired electron is spin-restricted. Each method has its own state of each charge, which is the lowest that it found, except that one with a spread carrier has to be 0.7 eV lower to count, and one with a carrier trapped elsewhere 0.5 eV. Charges that weren't tried can be lower, as the film itself can trap further carriers. A bond is any contact within 0.45 Å of the covalent radii's sum that no third atom bridges at over 80°. Formation energies have the Fermi level at the method's own valence edge, and exchange atoms with fcc Co and hcp Hf. They leave out what the glass itself gained, where undoing the defect shows a gain. If the Co held all the change, its formal valence would be the charge plus 4. An atom's spin or share is that in its Voronoi cell.", "charges_tried": ["+1", "0", "−1", "−2", "−3"], "site": "5 of 6", "place_angstrom": [9.93, 8.75, 7.07], "bonds_of_the_Hf_that_was_there_in_r2scan": "O at 2.03, O at 2.07, O at 2.12, O at 2.13, O at 2.14, O at 2.35 Å", "the_host_cells_atoms_by_number_of_bonds_in_r2scan": {"Al": {"4": 15, "5": 12, "6": 1}, "Hf": {"5": 1, "6": 10, "7": 3}, "O": {"2": 6, "3": 56, "4": 8}}, "structure_before_relaxing_made_from_the_r2scan_host": {"lattice_angstrom": [[10.618, 0.159, -0.004], [0.159, 11.308, 0.23], [-0.005, 0.229, 10.898]], "positions_angstrom": {"Al1": [0.99, 9.96, 5.15], "Al2": [2.52, 11.26, 3.13], "Al3": [4.6, 9.72, 4.42], "Al4": [9.24, 10.96, 9.61], "Al5": [4.25, 2.27, 3.97], "Al6": [3.45, 5.4, 7.94], "Al7": [0.37, 10.29, 1.71], "Al8": [7.95, 9.86, 1.03], "Al9": [1.33, 5.86, 6.26], "Al10": [2.02, 4.98, 10.68], "Al11": [8.77, 0.58, 6.3], "Al12": [4.76, 6.37, 10.6], "Al13": [8.96, 1.45, 0.62], "Al14": [5.3, 5.09, 2.77], "Al15": [1.32, 0.73, 10.4], "Al16": [6.18, 1.04, 2.01], "Al17": [0.28, 8.64, 10.12], "Al18": [4.34, 3.21, 1.13], "Al19": [1.11, 1.17, 5.49], "Al20": [1.08, 3.37, 8.15], "Al21": [9.32, 8.65, 3.55], "Al22": [3.36, 9.65, 9.55], "Al23": [10.14, 5.83, 8.77], "Al24": [3.46, 7.29, 4.1], "Al25": [6.49, 0.38, 4.96], "Al26": [2.28, 7.64, 0.85], "Al27": [2.99, 8.5, 6.92], "Al28": [2.62, 1.19, 8.22], "Hf29": [7.99, 7.47, 10.2], "Hf30": [6.82, 5.94, 7.63], "Hf31": [9.13, 1.92, 3.62], "Hf32": [6.51, 9.34, 7.4], "Hf33": [1.32, 2.82, 2.35], "Hf34": [6.52, 7.05, 4.59], "Hf35": [5.72, 0.67, 9.84], "Hf36": [5.57, 2.73, 7.17], "Hf37": [8.48, 2.88, 8.6], "Hf38": [5.12, 9.12, 1.51], "Hf39": [1.18, 5.87, 3.1], "Hf40": [9.1, 4.32, 5.71], "Hf41": [8.8, 5.41, 2.33], "O42": [9.84, 7.03, 2.91], "O43": [-0.4, 8.75, 5.03], "O44": [10.76, 5.18, 5.09], "O45": [4.16, 9.29, 8.01], "O46": [4.97, 4.94, 0.99], "O47": [6.89, 5.74, 3.03], "O48": [3.45, 5.52, 9.72], "O49": [10.42, 11.64, 10.9], "O50": [6.49, 10.65, 1.79], "O51": [8.18, 5.79, 0.59], "O52": [8.33, 10.14, 6.82], "O53": [2.52, 7.51, 2.63], "O54": [5.89, 7.5, 6.52], "O55": [1.64, 2.17, 9.41], "O56": [6.76, 1.24, 6.45], "O57": [10.59, 6.75, 7.27], "O58": [5.05, 4.78, 7.62], "O59": [10.23, 1.65, 1.87], "O60": [4.64, 5.96, 4.13], "O61": [2.31, 4.28, 3.22], "O62": [3.49, 8.68, 5.24], "O63": [6.07, 6.77, 9.51], "O64": [2.81, 6.82, 7.22], "O65": [4.97, 3.37, 2.82], "O66": [10.62, 11.42, 5.97], "O67": [7.7, 8.43, 4.06], "O68": [5.77, 10.23, 5.6], "O69": [8.99, 0.97, 8.14], "O70": [7.84, 5.96, 5.76], "O71": [7.95, 7.96, 8.06], "O72": [8.13, 0.37, 4.42], "O73": [9.1, 2.97, 10.39], "O74": [4.14, 7.57, 0.55], "O75": [10.39, 9.83, 8.73], "O76": [0.83, 8.78, 0.91], "O77": [2.26, -0.05, 4.84], "O78": [2.14, 8.4, 9.92], "O79": [8.38, 5.52, 8.87], "O80": [8.55, 3.84, 3.77], "O81": [9.14, 2.3, 5.74], "O82": [1.06, 10.2, 3.36], "O83": [5.16, 8.28, 3.45], "O84": [6.88, 8.38, 0.8], "O85": [0.81, 4.68, 9.48], "O86": [9.29, 9.92, 2.24], "O87": [1.63, 1.9, 6.98], "O88": [1.64, 6.0, 0.91], "O89": [4.33, 1.43, 8.38], "O90": [7.76, 1.75, 1.97], "O91": [5.18, 1.71, 0.68], "O92": [10.57, 4.48, 2.12], "O93": [4.48, 10.43, 10.74], "O94": [1.75, 0.12, 1.15], "O95": [4.0, 10.35, 2.89], "O96": [7.82, 0.41, 10.65], "O97": [10.08, 7.26, 9.83], "O98": [0.55, 2.11, 4.11], "O99": [2.31, 11.07, 9.36], "O100": [10.04, 3.94, 7.63], "O101": [2.12, 4.47, 7.22], "O102": [8.93, 9.39, 10.57], "O103": [7.35, 3.9, 7.08], "O104": [2.63, 3.32, 0.68], "O105": [5.53, 1.03, 3.66], "O106": [4.38, 2.61, 5.63], "O107": [2.01, 6.57, 4.81], "O108": [2.95, 1.66, 2.95], "O109": [6.58, 10.49, 9.0], "O110": [6.56, 2.34, 9.05], "O111": [1.36, 9.09, 6.71], "Co112": [9.93, 8.75, 7.07]}}, "gap_in_hse06_ev": 5.74, "gap_in_r2scan_ev": 4.64, "levels": [{"charges": "+1/0", "above_valence_edge_in_hse06_ev": 0.91, "below_conduction_edge_in_hse06_ev": 4.83, "above_valence_edge_in_r2scan_ev": 0.42, "notes_on_hse06": ["Here a carrier lies mainly on the film's atoms beyond the defect's first neighbours at charge +1, in a trap that the film has anyway or that the defect made."]}, {"charges": "0/−1", "above_valence_edge_in_hse06_ev": 0.74, "below_conduction_edge_in_hse06_ev": 5.0, "above_valence_edge_in_r2scan_ev": 0.37, "notes_on_hse06": ["Here the spin changes on the atoms beside the Co, and hardly on the Co itself."]}, {"charges": "−1/−2", "above_valence_edge_in_hse06_ev": 2.32, "below_conduction_edge_in_hse06_ev": 3.42, "above_valence_edge_in_r2scan_ev": 1.97}, {"charges": "−2/−3", "above_valence_edge_in_hse06_ev": 5.9, "below_conduction_edge_in_hse06_ev": -0.16, "above_valence_edge_in_r2scan_ev": 4.68, "notes_on_hse06": ["Here it lies above the conduction edge, so charge −3 is at best metastable."]}, {"charges": "+1/−1", "above_valence_edge_in_hse06_ev": 0.83, "below_conduction_edge_in_hse06_ev": 4.92, "above_valence_edge_in_r2scan_ev": 0.4, "notes_on_hse06": ["Here a carrier lies mainly on the film's atoms beyond the defect's first neighbours at charge +1, in a trap that the film has anyway or that the defect made."]}], "vertical_levels": [{"from_charge": "0", "to_charge": "−1", "above_valence_edge_in_hse06_ev": 2.57, "below_conduction_edge_in_hse06_ev": 3.17}, {"from_charge": "−1", "to_charge": "−2", "above_valence_edge_in_hse06_ev": 3.79, "below_conduction_edge_in_hse06_ev": 1.96}, {"from_charge": "−2", "to_charge": "−1", "above_valence_edge_in_hse06_ev": 1.02, "below_conduction_edge_in_hse06_ev": 4.72}, {"from_charge": "−3", "to_charge": "−2", "above_valence_edge_in_hse06_ev": 4.26, "below_conduction_edge_in_hse06_ev": 1.48}], "u_by_charge_in_hse06_ev": {"−2": 3.58}, "states_in_hse06": [{"charge": "+1", "unpaired_electrons": 4, "carriers": "some trapped elsewhere in the film", "lowest_of_the_charges_tried_at_fermi_levels": "below 0.83 eV", "formation_energy_in_r2scan_ev": 9.54, "correction_included_in_hse06_ev": -0.05, "bonds_of_the_added_Co": "O at 1.84, O at 1.88, O at 1.92, O at 1.96 Å", "atoms_with_most_spin": [{"atom": "Co112", "spin": 3.19}, {"atom": "O75", "spin": 0.92, "from_the_added_atom_angstrom": 1.9, "bonds": "Al at 1.84, Co at 1.88 Å"}, {"atom": "O61", "spin": -0.86, "from_the_added_atom_angstrom": 6.2, "bonds": "Hf at 2.11, Hf at 2.25 Å"}, {"atom": "O111", "spin": 0.3, "from_the_added_atom_angstrom": 1.9, "bonds": "Al at 1.76, Al at 1.86, Co at 1.92 Å"}], "other_minima": [{"uncorrected_energy_over_this_in_hse06_ev": 0.11, "unpaired_electrons": 4}, {"uncorrected_energy_over_this_in_hse06_ev": 0.93, "unpaired_electrons": 4, "carriers": "on or beside the defect"}], "unpaired_electrons_tried_in_either_method": [0, 2, 4], "starts": {"HSE06": 5, "r²SCAN": 24}, "largest_force_ev_per_angstrom": 0.037, "relaxed_positions_of_atoms_that_moved_over_0.15_angstrom": {"Al2": [2.6, 11.38, 3.06], "Al4": [8.44, 10.83, 9.05], "Al5": [4.39, 2.27, 4.05], "Al7": [0.19, 10.12, 1.71], "Al8": [7.98, 9.89, 0.84], "Al15": [1.27, 0.83, 10.51], "Al18": [4.31, 3.2, 1.29], "Hf33": [1.31, 2.67, 2.26], "Hf35": [5.65, 0.74, 9.96], "O43": [-0.25, 8.73, 4.95], "O49": [10.48, 11.64, 11.24], "O50": [6.47, 10.67, 1.62], "O52": [8.35, 10.23, 7.21], "O59": [10.19, 1.88, 1.89], "O61": [2.53, 4.41, 3.0], "O63": [6.05, 6.57, 9.6], "O65": [5.15, 3.35, 2.9], "O67": [7.71, 8.48, 4.27], "O71": [7.62, 7.9, 8.18], "O75": [10.58, 9.61, 8.43], "O82": [1.06, 10.37, 3.21], "O86": [9.18, 9.75, 2.19], "O90": [7.83, 1.56, 2.01], "O94": [1.93, 0.75, 1.2], "O102": [8.96, 9.47, 10.23], "O107": [2.13, 6.4, 4.74], "O108": [3.05, 1.8, 3.06], "O111": [1.5, 9.19, 6.64], "Co112": [10.37, 8.57, 6.88]}}, {"charge": "0", "unpaired_electrons": 5, "carriers": "on or beside the defect", "formation_energy_in_r2scan_ev": 9.96, "bonds_of_the_added_Co": "O at 1.84, O at 1.88, O at 1.92, O at 1.95 Å", "atoms_with_most_spin": [{"atom": "Co112", "spin": 3.2}, {"atom": "O75", "spin": 0.91, "from_the_added_atom_angstrom": 1.9, "bonds": "Al at 1.83, Co at 1.88 Å"}, {"atom": "O111", "spin": 0.27, "from_the_added_atom_angstrom": 1.9, "bonds": "Al at 1.76, Al at 1.84, Co at 1.95 Å"}, {"atom": "O57", "spin": 0.24, "from_the_added_atom_angstrom": 1.8, "bonds": "Co at 1.84, Al at 1.85, Al at 1.87 Å"}], "other_minima": [{"uncorrected_energy_over_this_in_hse06_ev": -0.35, "unpaired_electrons": 5, "carriers": "some trapped elsewhere in the film"}, {"uncorrected_energy_over_this_in_hse06_ev": 0.18, "unpaired_electrons": 5}, {"uncorrected_energy_over_this_in_hse06_ev": 0.33, "unpaired_electrons": 3}], "unpaired_electrons_tried_in_either_method": [1, 3, 5], "starts": {"HSE06": 4, "r²SCAN": 32}, "largest_force_ev_per_angstrom": 0.036, "relaxed_positions_of_atoms_that_moved_over_0.15_angstrom": {"Al4": [8.45, 10.85, 9.08], "Al8": [8.03, 9.91, 0.88], "Al18": [4.25, 3.16, 1.28], "O49": [10.41, 11.66, 11.11], "O52": [8.37, 10.24, 7.23], "O59": [10.29, 1.79, 1.9], "O63": [6.05, 6.55, 9.61], "O71": [7.62, 7.9, 8.19], "O75": [10.57, 9.62, 8.49], "O90": [7.85, 1.6, 2.0], "O102": [8.95, 9.48, 10.24], "O111": [1.51, 9.18, 6.67], "Co112": [10.36, 8.59, 6.93]}}, {"charge": "−1", "unpaired_electrons": 4, "carriers": "on or beside the defect", "lowest_of_the_charges_tried_at_fermi_levels": "above 0.83 eV and below 2.32 eV", "formation_energy_in_r2scan_ev": 10.33, "correction_included_in_hse06_ev": 0.26, "bonds_of_the_added_Co": "O at 1.80, O at 1.90, O at 1.90, O at 1.92 Å", "atoms_with_most_spin": [{"atom": "Co112", "spin": 3.19}, {"atom": "O75", "spin": 0.25, "from_the_added_atom_angstrom": 1.8, "bonds": "Co at 1.80, Al at 1.82, Al at 1.87 Å"}, {"atom": "O111", "spin": 0.18, "from_the_added_atom_angstrom": 1.9, "bonds": "Al at 1.74, Al at 1.82, Co at 1.90 Å"}, {"atom": "O57", "spin": 0.15, "from_the_added_atom_angstrom": 1.9, "bonds": "Al at 1.81, Al at 1.83, Co at 1.90 Å"}], "other_minima": [{"uncorrected_energy_over_this_in_hse06_ev": 0.12, "unpaired_electrons": 4}, {"uncorrected_energy_over_this_in_hse06_ev": 0.32, "unpaired_electrons": 4}, {"uncorrected_energy_over_this_in_hse06_ev": 0.55, "unpaired_electrons": 2}], "unpaired_electrons_tried_in_either_method": [0, 2, 4], "starts": {"HSE06": 5, "r²SCAN": 23}, "largest_force_ev_per_angstrom": 0.025, "relaxed_positions_of_atoms_that_moved_over_0.15_angstrom": {"Al4": [8.68, 10.44, 8.79], "Al18": [4.27, 3.13, 1.25], "Al27": [3.15, 8.47, 6.86], "Hf37": [8.49, 2.73, 8.53], "O49": [10.37, 11.66, 11.11], "O50": [6.53, 10.52, 1.95], "O52": [8.22, 10.23, 6.97], "O57": [10.74, 6.77, 7.29], "O59": [10.26, 1.83, 1.88], "O63": [6.05, 6.54, 9.61], "O71": [7.6, 8.0, 8.24], "O75": [10.31, 9.58, 8.46], "O96": [7.61, 0.51, 10.84], "O102": [8.89, 9.47, 10.38], "O109": [6.76, 10.56, 9.0], "O111": [1.6, 9.22, 6.64], "Co112": [10.51, 8.62, 6.95]}}, {"charge": "−2", "unpaired_electrons": 3, "carriers": "on or beside the defect", "lowest_of_the_charges_tried_at_fermi_levels": "above 2.32 eV", "formation_energy_in_r2scan_ev": 12.3, "correction_included_in_hse06_ev": 0.72, "bonds_of_the_added_Co": "O at 1.95, O at 2.00, O at 2.07, O at 2.14 Å", "atoms_with_most_spin": [{"atom": "Co112", "spin": 2.75}], "unpaired_electrons_tried_in_either_method": [1, 3], "starts": {"HSE06": 2, "r²SCAN": 19}, "largest_force_ev_per_angstrom": 0.028, "relaxed_positions_of_atoms_that_moved_over_0.15_angstrom": {"Al1": [0.81, 9.9, 5.1], "Al2": [2.64, 11.36, 2.95], "Al3": [4.74, 9.74, 4.29], "Al4": [8.78, 10.5, 8.88], "Al5": [4.1, 1.96, 4.08], "Al12": [4.73, 6.19, 10.73], "Al14": [5.19, 4.92, 2.9], "Al18": [4.12, 2.96, 1.41], "Al19": [1.33, 1.28, 5.39], "O46": [4.79, 4.77, 1.15], "O47": [6.8, 5.6, 3.1], "O49": [10.37, 11.65, 11.12], "O50": [6.54, 10.5, 1.97], "O52": [8.35, 10.2, 7.03], "O62": [3.63, 8.74, 5.17], "O63": [6.06, 6.5, 9.67], "O65": [4.93, 3.22, 3.03], "O66": [10.79, 11.57, 5.78], "O71": [7.61, 7.96, 8.27], "O77": [2.78, 0.57, 4.59], "O82": [1.17, 10.38, 3.41], "O90": [7.83, 1.68, 2.1], "O94": [1.81, 0.01, 1.04], "O96": [7.62, 0.5, 10.85], "O98": [0.64, 2.25, 4.11], "O102": [8.85, 9.44, 10.44], "O105": [5.51, 0.86, 3.68], "O108": [3.06, 1.78, 2.54], "O109": [6.79, 10.58, 9.0], "O111": [1.56, 9.3, 6.55], "Co112": [10.26, 8.67, 7.02]}}, {"charge": "−3", "unpaired_electrons": 2, "carriers": "on or beside the defect", "formation_energy_in_r2scan_ev": 16.98, "correction_included_in_hse06_ev": 1.59, "bonds_of_the_added_Co": "O at 1.99, O at 2.03, O at 2.12 Å", "atoms_with_most_spin": [{"atom": "Co112", "spin": 1.96}], "other_minima": [{"uncorrected_energy_over_this_in_hse06_ev": 0.15, "unpaired_electrons": 4, "carriers": "some trapped elsewhere in the film"}, {"uncorrected_energy_over_this_in_hse06_ev": 0.31, "unpaired_electrons": 2, "carriers": "some trapped elsewhere in the film"}, {"uncorrected_energy_over_this_in_hse06_ev": 0.32, "unpaired_electrons": 4, "carriers": "some trapped elsewhere in the film"}, {"uncorrected_energy_over_this_in_hse06_ev": 0.34, "unpaired_electrons": 2}], "unpaired_electrons_tried_in_either_method": [0, 2, 4], "starts": {"HSE06": 5, "r²SCAN": 14}, "largest_force_ev_per_angstrom": 0.023, "relaxed_positions_of_atoms_that_moved_over_0.15_angstrom": {"Al1": [0.77, 9.84, 5.15], "Al2": [2.64, 11.38, 3.0], "Al5": [4.15, 1.93, 4.13], "Al12": [4.75, 6.18, 10.75], "Al14": [5.24, 4.9, 2.91], "Al18": [4.13, 2.97, 1.44], "Al19": [1.31, 1.22, 5.38], "Al25": [6.65, 0.18, 5.12], "O43": [-0.27, 8.56, 4.81], "O46": [4.79, 4.75, 1.16], "O52": [7.96, 10.46, 6.67], "O56": [6.64, 1.44, 6.33], "O57": [10.66, 6.62, 7.29], "O63": [6.05, 6.53, 9.67], "O65": [5.0, 3.19, 3.04], "O66": [10.74, 11.53, 5.8], "O71": [7.61, 7.97, 8.27], "O74": [4.17, 7.46, 0.64], "O75": [10.56, 10.0, 8.84], "O77": [2.8, 0.54, 4.61], "O82": [1.18, 10.41, 3.45], "O105": [5.55, 0.81, 3.76], "O108": [3.1, 1.78, 2.57], "O111": [1.65, 9.48, 6.62], "Co112": [10.56, 8.64, 7.38]}}]}